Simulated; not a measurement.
{"formula": "Sc6PdPt5", "space_group": "Cmmm", "property": "orbital make-up of the electronic states", "method": {"name": "r²SCAN, with Löwdin's projections of the states", "program": "our DFT code", "known_error": "In our tests on 61 crystals, our DFT code and VASP agreed within 0.05 eV on a centre and 1 point on a share nine times in ten, but another choice of orbitals often changes a share by 10 to 60% of itself, and typically moves a centre by 0.1 eV, or by 0.3 for an early metal's d and 0.7 for a metal's p."}, "notes": ["Our DFT code projects the states on free atoms' orbitals, made orthogonal by Löwdin's method, and our own script averages over energy, so counts and shares are approximate.", "A shell's centre is the mean energy of the middle 80% of its filled states, over all its element's atoms, and its marks are the means around their 10% and 90% points. Its count includes its share of the bonds, so a formally empty shell has one too.", "Energies are from the Fermi level, and states are counted down to −12 eV, or −17 for Sc 3d. A shell may have gaps between its marks, so its centre is a mean and needn't be a level. Weight in a distant band can pull a mark far out, and the centre too.", "Densities of states are of both spins, and are converged to about 5%, except beside narrow peaks and in dips. Those at the Fermi level are averaged over about 0.1 eV, so beside a steep edge they take in its tail.", "The rest of the states lies in shells that aren't named, such as most elements' outer s, or in no orbital, as between the atoms. Most metals' empty p shells aren't projected on, so their neighbours' counts and shares take in part of that weight.", "The d shell of Sc is wide enough to take in part of the neighbours' states, so its weight in the filled states and at the Fermi level can be too high.", "These states are calculated without spin–orbit coupling, which would split Pt 5d."], "values": {"filled_shells": {"Sc 3d": {"electrons_per_atom": 1.8, "centre_eV": -3.0, "lower_mark_eV": -5.2, "upper_mark_eV": -0.4}, "Pd 4d": {"electrons_per_atom": 9.3, "centre_eV": -3.6, "lower_mark_eV": -4.8, "upper_mark_eV": -2.3}, "Pt 5d": {"electrons_per_atom": 9.0, "centre_eV": -3.86, "lower_mark_eV": -5.0, "upper_mark_eV": -2.4}}, "states_at_the_fermi_level_per_eV_per_atom": 0.55, "mean_states_per_eV_per_atom_in_ranges_from_the_fermi_level": {"−1.5 to 0 eV": 0.43, "−0.3 to 0 eV": 0.51, "0 to 0.3 eV": 0.63, "0 to 1.5 eV": 1.05}, "shares_at_the_fermi_level_percent": {"Sc 3d": 48, "Pt 5d": 18, "Pd 4d": 4, "the rest": 31}, "states_at_the_fermi_level_per_eV_per_atom_of_its_element": {"Sc 3d": 0.53, "Pd 4d": 0.24, "Pt 5d": 0.23}}, "structure": {"cell": {"a": 4.643, "b": 13.952, "c": 6.57}, "sites": [["Sc", "4k", 0, 0, 0.2522], ["Sc", "8n", 0, 0.3327, 0.2499], ["Pd", "2b", 0.5, 0, 0], ["Pt", "2c", 0.5, 0, 0.5], ["Pt", "4i", 0, 0.1621, 0], ["Pt", "4j", 0, 0.1696, 0.5]], "relaxed_in": "r²SCAN", "starting_structure": "a calculated one from the Alexandria database"}, "ground_state": {"method": "r²SCAN", "program": "our DFT code", "energy_above_hull_meV_per_atom": 8, "magnetic_order": "none"}, "notes_on_the_results": {"notes": ["Within 1.5 eV of the Fermi level the density of states, per eV and atom and averaged over about 0.1 eV, is highest (1.70) at the upper end of that range. Within 1.5 eV of the Fermi level it is lowest (0.31) at −1.15 eV."]}, "run_times": {"this_property": ["Our DFT code, r²SCAN single point with density of states (12 atoms, 384 k-points, 2,250-point k-mesh for the density of states): 47 s on 16 vCPUs (AMD EPYC)."]}}